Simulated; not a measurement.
{"formula": "Mg4Ta2O9", "space_group": "P-3c1", "property": "the gap in a hybrid whose share of exact exchange follows the crystal's screening", "method": {"name": "a dielectric-dependent hybrid, starting from the crystal as relaxed in r²SCAN", "program": "dft", "run_in": "DD-r²SCANH with spin–orbit coupling", "in_general": "DD-r²SCANH is r²SCAN with a share 1/ε∞ of exact exchange at every range. Elements beyond Ni bring spin–orbit coupling, except beside some lanthanides. Zero-point motion, narrowing wide gaps by up to 1 eV, is omitted. Allowing for both, over 39 solids (Riemelmoser et al., 2026, Nat. Commun. 17, 8323) its mean error was 0.1 eV for gaps under 4.5 eV and 0.4 above. HSE06 rivals it only below 2 eV. The DFT code gives the permittivity and the levels, and our own scripts find the band edges among them.", "caveats": ["This hybrid has no fitted number, but its authors chose r²SCAN as its base by agreement with measured band gaps, and this crystal may have been among those compared."]}, "notes": ["The DFT code calculated the crystal as relaxed in r²SCAN, with no atom moved, in the dielectric-dependent hybrid DD-r²SCANH, which here is r²SCAN with 27.9% exact exchange at every range."], "structure": {"cell": {"a": 5.155, "c": 14.029}, "sites": [["Mg", "4d", "1/3", "2/3", 0.0162], ["Mg", "4d", "1/3", "2/3", 0.3094], ["Ta", "4c", 0, 0, 0.1427], ["O", "6f", 0.2885, 0, 0.25], ["O", "12g", 0.0287, 0.3467, 0.9153]], "relaxed_in": "r²SCAN", "starting_structure": "a measured one from the Crystallography Open Database"}, "values": {"band_gap_by_DD-r²SCANH_in_eV": 7.29, "excess_of_the_least_direct_gap_over_the_band_gap_by_DD-r²SCANH_in_eV": 0, "electronic_permittivity_by_r²SCAN": 3.59}, "notes_on_the_results": {"notes": ["That share is the inverse of the electronic permittivity, which by perturbation theory in r²SCAN is 3.59, the mean of the principal values 3.54, 3.61 and 3.61.", "Band gap in DD-r²SCANH, with spin–orbit coupling: 7.29 eV, direct, at Γ. Without the coupling the band gap is 7.35 eV."]}, "run_times": {"this_calculation": ["r²SCAN DFPT permittivity and Born charges with their ground state (30 atoms, 36 k-points, 36-point k-mesh for the field's response in a reduced basis): 1.7 min on 16 vCPUs (AMD EPYC).", "r²SCAN-based global hybrid single point with band energies (30 atoms, 36 k-points, bands at 3 k-points): 2.2 min on 16 vCPUs (Intel Xeon).", "r²SCAN+SOC single point with band energies (30 atoms, 36 k-points, with a search for the band edges over many further k-points): 4.5 min on 16 vCPUs (AMD EPYC).", "r²SCAN-based global hybrid+SOC single point (30 atoms, 36 k-points): 7.3 min on 32 vCPUs (Intel Xeon).", "Together these used 6.1 vCPU-hours."]}}